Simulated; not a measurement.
{"formula": "Rb4SnSiS6", "space_group": "Cm", "property": "Bader charges", "method": {"name": "r²SCAN+rVV10, with Bader's analysis of the density", "program": "our DFT code", "known_error": "In our tests on over 100 crystals, our DFT code's and VASP's mean charges of an element differed by 0.01 e in the median, and by about 0.3 e at most, in perchlorates, where our DFT code's match a calculation with all the electrons."}, "notes": ["Sites are numbered by element in the order of the structure's list, and are given only where an element's atoms differ by 0.05 e or more.", "A Bader charge is not an oxidation state: in a salt it's usually smaller, and in an alloy it also counts how the atoms share the space.", "Our own script averages the atoms' charges, and gives any maximum of the density on a bond between two like atoms of a non-metal or metalloid to those atoms.", "The values leave out spin–orbit coupling.", "The remaining notes are on the crystal's structure and ground state.", "The gap in r²SCAN+rVV10 is typically 20 to 30% too narrow, by our tests."], "structure": {"cell": {"a": 13.511, "b": 6.888, "c": 9.667, "beta": 124.96}, "sites": [["Rb", "2a", 0, 0, 0], ["Rb", "2a", 0.1645, 0, 0.729], ["Rb", "2a", 0.3907, 0, 0.5476], ["Rb", "2a", 0.77, 0, 0.1758], ["Sn", "2a", 0.6974, 0, 0.5484], ["Si", "2a", 0.4544, 0, 0.1757], ["S", "2a", 0.2855, 0, 0.135], ["S", "2a", 0.4619, 0, 0.9668], ["S", "2a", 0.6924, 0, 0.7853], ["S", "2a", 0.8842, 0, 0.5864], ["S", "4b", 0.0605, 0.253, 0.3433]], "relaxed_in": "r²SCAN+rVV10", "starting_structure": "a calculated one from the Open Quantum Materials Database"}, "values": {"mean_charges_e": {"Rb": 0.83, "Sn": 1.55, "Si": 2.66, "S": -1.26}, "charges_of_unlike_sites_e": {"S1": -1.45, "S2": -1.44, "S3": -1.08, "S4": -1.1, "S5": -1.23}, "mean_basin_volumes_Å3": {"Rb": 29.1, "Sn": 18.9, "Si": 6.1, "S": 37.8}}, "ground_state": {"method": "r²SCAN+rVV10", "program": "our DFT code", "energy_above_hull_meV_per_atom": 7, "magnetic_order": "none"}, "notes_on_the_results": {"notes": ["The remaining notes are on the crystal's structure and ground state.", "The crystal's relaxation began in space group P1 with 12 atoms in the primitive cell, and ended within 0.03 Å of the higher symmetry of space group Cm."]}, "run_times": {"this_property": ["Our DFT code, r²SCAN+rVV10 single point with Bader charges (12 atoms, 120 k-points): 15 s on 16 vCPUs (AMD EPYC)."]}}